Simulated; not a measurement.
{"formula": "VIrPd2", "space_group": "Ama2", "property": "Bader charges", "method": {"name": "r²SCAN, with Bader's analysis of the density", "program": "our DFT code", "known_error": "In our tests on over 100 crystals, our DFT code's and VASP's mean charges of an element differed by 0.01 e in the median, and by about 0.3 e at most, in perchlorates, where our DFT code's match a calculation with all the electrons."}, "notes": ["A Bader charge is not an oxidation state: in a salt it's usually smaller, and in an alloy it also counts how the atoms share the space.", "Our own script averages the atoms' charges, and gives any maximum of the density on a bond between two like atoms of a non-metal or metalloid to those atoms.", "Electrons between the atoms, as in an electride, count as an atom's unless the density has a maximum there.", "The values leave out spin–orbit coupling.", "The remaining notes are on the crystal's structure and ground state.", "r²SCAN can give a metal moments that are too large, or that the real one lacks, and can choose the wrong order."], "caution": "The crystal's structure or ground state is in some doubt; see the notes after the results.", "values": {"mean_charges_e": {"V": 1.34, "Ir": -0.61, "Pd": -0.36}, "mean_basin_volumes_Å3": {"V": 9.3, "Ir": 17.1, "Pd": 15.1}}, "structure": {"cell": {"a": 4.377, "b": 9.403, "c": 5.509}, "sites": [["V", "4b", 0.25, 0.1608, 0], ["Ir", "4b", 0.25, 0.4184, 0.2565], ["Pd", "4b", 0.25, 0.1677, 0.5063], ["Pd", "4b", 0.25, 0.4129, 0.7515]], "relaxed_in": "r²SCAN", "starting_structure": "a calculated one from the Open Quantum Materials Database"}, "ground_state": {"method": "r²SCAN", "program": "our DFT code", "energy_above_hull_meV_per_atom": 86, "magnetic_order": "antiferromagnetic", "kind_of_order_is_decided_in_this_method": false}, "notes_on_the_results": {"notes": ["The remaining notes are on the crystal's structure and ground state.", "The magnetic order is undecided, since the lowest states are too close to rank with confidence."]}, "run_times": {"this_property": ["Our DFT code, r²SCAN single point with Bader charges (16 atoms, 384 k-points, spin-polarised): 1.7 min on 16 vCPUs (AMD EPYC)."]}}